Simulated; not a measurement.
{"subject": "Segregation of P in place of Si to the Σ5 (310)[001] symmetric tilt boundary of NiSi2 (fluorite)", "series": ["Guests in place of Si at the Σ5 (310)[001] symmetric tilt boundary of NiSi2 (fluorite), in which the guest changes", "P in place of Si at the grain boundaries of NiSi2 (fluorite), in which the boundary changes"], "method": "Plane-wave PAW r²SCAN, at a cutoff of 480 eV, with no spin–orbit coupling, zero-point energy or entropy. The periodic cell has 168 sites and one guest for every 0.92 nm² of the boundary, 10.1 Å from its images. Its size is fixed, and its second boundary, whose atoms are held, is 12.3 Å away. The learned potential PET-MAD proposed forms at the boundary from 115 starts. r²SCAN relaxed 8 of those forms, mostly the likeliest to be lowest. The perfect crystal, in a cell of 96 sites, was searched likewise. Throughout, the perfect crystal included, the guest replaces one Si atom. It may prefer another sort of site, which isn't compared here. A guest beside a vacancy wasn't tried, and a large one may lie lower there. Relaxations ran to 0.015 eV/Å, looser than the program's default, on 4 k-points with a Gaussian smearing of 0.25 eV. Each energy is a single point on 28 k-points, at a smearing of 0.15 eV, with a search for lower electronic states, extrapolated to no smearing. In those the program solves a few k-points and interpolates to the rest, which isn't its default, and the search's trials take a coarser mesh. The other cells' meshes are about as dense. The other methods are such single points on r²SCAN's lowest structures, scaled to their own volume of NiSi2: PBEsol (360 eV, lengths × 1.0007) and RPBE (360 eV, lengths × 1.0174). Neighbours are an element's atoms up to 1.25 times as far as its nearest. A segregation energy is a form's energy less that of the guest's lowest form in the perfect crystal, so a negative one means that the boundary binds it. Whether the guest would dissolve or precipitate isn't tested.", "known_errors": "In our tests on 6 cases in conducting compounds, twice the area moved the lowest segregation energy by 0.03 eV on average (3% of the mean size, and at most 0.05 eV), and the change in the work of separation by 0.02 eV on average (2% of the mean size, and at most 0.03 eV). Harder searches on other potentials found a form over 0.05 eV lower, in the bulk or at the boundary, in 1 of 20 random cases, and on the faces in 1 of 20. The wider cells were of NiAl, RuAl and TiN, the searches were in those, ZrN and TaN, and neither had a silicide or an antisite. ", "lab_check": "Too few measurements could be compared to pass or fail our segregation energies in conducting compounds. Against the only one, a loosely measured free energy in NiAl, r²SCAN bound the guest too strongly, by 438% of the measured size.", "clean_boundary": {"method": "r²SCAN", "crystal": "fluorite", "sigma": 5, "disorientation_deg": 36.87, "energy_J_m2": 0.841, "excess_volume_A": 0.36, "roomiest_hole_radius_A": 2.58, "roomiest_hole_radius_in_the_bulk_A": 2.33, "repeat_in_coincidence_cells": 1, "found_by": "A search of 4,698 trials on interatomic potentials, ranked by the learned PET-MAD, varied the grains' slide, the boundary's number of atoms and its repeat, at the crystal's composition. r²SCAN relaxed the lowest candidates, and this is the lowest of those that ended soundly, or the simplest that ties with it."}, "in_the_perfect_crystal": [{"form": "in place of Si", "r²SCAN": {"site_without_the_guest": {"neighbours": "4 Ni at a mean 2.33 Å and 6 Si at a mean 2.69 Å", "Voronoi_volume_A3": 14.0}, "guest_to_neighbours_A": {"Ni": [2.34, 2.34, 2.35, 2.35], "Si": [2.72, 2.73, 2.73, 2.73, 2.73, 2.73]}, "guest_Voronoi_volume_A3": 14.5, "largest_move_of_the_host_A": 0.04, "guest_Bader_charge_e": -0.34}}], "at_the_boundary": [{"form": "in place of Si, on the plane (the roomiest site)", "such_places_per_nm2": 2.18, "r²SCAN": {"site_without_the_guest": {"neighbours": "1 Ni at a mean 2.19 Å and 4 Si at a mean 2.41 Å", "Voronoi_volume_A3": 16.1}, "guest_to_neighbours_A": {"Ni": [2.19], "Si": [2.33, 2.34, 2.37, 2.45]}, "guest_Voronoi_volume_A3": 15.8, "largest_move_of_the_host_A": 0.1, "guest_Bader_charge_e": -1.23, "segregation_energy_eV": -0.88}}, {"form": "in place of Si, 0.9 Å from the plane", "such_places_per_nm2": 2.18, "r²SCAN": {"site_without_the_guest": {"neighbours": "4 Ni at a mean 2.39 Å and 4 Si at a mean 2.63 Å", "Voronoi_volume_A3": 14.8}, "guest_to_neighbours_A": {"Ni": [2.29, 2.32, 2.37, 2.42], "Si": [2.33, 2.49, 2.85]}, "guest_Voronoi_volume_A3": 14.6, "largest_move_of_the_host_A": 0.09, "guest_Bader_charge_e": -0.67, "segregation_energy_eV": -0.51}}, {"form": "in place of Si, 1.1 Å from the plane", "such_places_per_nm2": 2.18, "r²SCAN": {"site_without_the_guest": {"neighbours": "4 Ni at a mean 2.38 Å and 5 Si at a mean 2.75 Å", "Voronoi_volume_A3": 15.5}, "guest_to_neighbours_A": {"Ni": [2.29, 2.34, 2.36, 2.38], "Si": [2.4, 2.51, 2.85]}, "guest_Voronoi_volume_A3": 15.4, "largest_move_of_the_host_A": 0.06, "guest_Bader_charge_e": -0.55, "segregation_energy_eV": -0.51}}, {"form": "in place of Si, 1.0 Å from the plane", "such_places_per_nm2": 2.18, "r²SCAN": {"site_without_the_guest": {"neighbours": "3 Ni at a mean 2.33 Å and 6 Si at a mean 2.64 Å", "Voronoi_volume_A3": 14.8}, "guest_to_neighbours_A": {"Ni": [2.27, 2.3, 2.33], "Si": [2.37, 2.5, 2.68, 2.73, 2.86]}, "guest_Voronoi_volume_A3": 14.9, "largest_move_of_the_host_A": 0.08, "guest_Bader_charge_e": -0.63, "segregation_energy_eV": -0.44}}, {"form": "in place of Si, 1.2 Å from the plane", "such_places_per_nm2": 2.18, "r²SCAN": {"site_without_the_guest": {"neighbours": "3 Ni at a mean 2.33 Å and 6 Si at a mean 2.72 Å", "Voronoi_volume_A3": 16.0}, "guest_to_neighbours_A": {"Ni": [2.29, 2.3, 2.34], "Si": [2.35, 2.5, 2.73, 2.77]}, "guest_Voronoi_volume_A3": 16.0, "largest_move_of_the_host_A": 0.09, "guest_Bader_charge_e": -0.65, "segregation_energy_eV": -0.43}}, {"form": "in place of Si, 0.2 Å from the plane", "such_places_per_nm2": 2.18, "r²SCAN": {"site_without_the_guest": {"neighbours": "4 Ni at a mean 2.42 Å and 4 Si at a mean 2.54 Å", "Voronoi_volume_A3": 14.0}, "guest_off_that_site_A": 0.52, "guest_to_neighbours_A": {"Ni": [2.22, 2.28, 2.4], "Si": [2.27, 2.32, 2.81]}, "guest_Voronoi_volume_A3": 14.5, "largest_move_of_the_host_A": 0.33, "guest_Bader_charge_e": -0.88, "segregation_energy_eV": -0.37}}, {"form": "in place of Si, 3.6 Å from the plane (the tightest site)", "such_places_per_nm2": 2.18, "r²SCAN": {"site_without_the_guest": {"neighbours": "4 Ni at a mean 2.30 Å and 6 Si at a mean 2.69 Å", "Voronoi_volume_A3": 13.7}, "guest_to_neighbours_A": {"Ni": [2.19, 2.27, 2.3, 2.31], "Si": [2.62, 2.69, 2.71, 2.75, 2.8, 2.84]}, "guest_Voronoi_volume_A3": 13.9, "largest_move_of_the_host_A": 0.06, "guest_Bader_charge_e": -0.33, "segregation_energy_eV": 0.04}}], "lowest_form": {"segregation_energy_eV": {"r²SCAN": -0.88, "PBEsol": -0.75, "RPBE": -0.71}, "agreement": "The methods agree on the sign. In r²SCAN, PBEsol and RPBE the boundary binds the guest. They span 0.17 eV, or 19% of the largest."}, "structure": {"about": "The lowest form at the boundary, relaxed in r²SCAN, in Å, from the guest outwards. The boundary is normal to z.", "cell": [[5.386, 8.516, 0.0], [-5.386, 8.516, 0.0], [0.0, 0.0, 24.56]], "atoms": "P 0.00 0.00 0.00; Ni 0.05 0.78 2.04; Si -1.29 -1.81 -0.70; Si -1.28 1.05 -1.65; Si 1.61 -1.56 -0.76; Si 1.52 0.98 -1.65; Si -1.35 2.52 1.29; Si 1.55 2.38 1.35; Si -1.34 -1.04 2.83; Si 1.42 -1.03 2.82; Ni -2.49 -0.72 -2.52; Ni 0.28 -3.18 -1.77; Ni 2.69 -2.19 1.18; Ni -2.70 -2.19 1.17; Ni 0.16 1.85 -3.30; Ni -2.68 2.61 -0.69; Ni 2.68 2.63 -0.68; Ni 2.88 -0.71 -2.51; Si -3.79 -1.53 -0.77; Ni -1.12 -4.06 0.01; Si -1.12 -2.38 -3.37; Si 1.38 -4.06 0.00; Si -1.28 1.45 3.83; Si -3.88 0.96 -1.63; Si -1.15 0.14 -4.18; Si 1.37 1.44 3.86; Si -1.18 3.60 -2.29; Si 1.57 -2.38 -3.40; Si 1.52 0.16 -4.18; Si -1.31 -3.68 2.22; Si 4.12 -1.80 -0.69; Si 4.13 1.06 -1.65; Si 1.43 -3.69 2.33; Ni -1.13 4.47 0.00; Si 1.54 3.56 -2.49; Si -3.82 2.35 1.35; Si 1.40 4.49 -0.01; Ni 0.04 -2.76 3.84; Si -3.97 -1.02 2.82; Si 4.05 -1.02 2.83; Ni -2.64 3.17 3.21; Ni 2.73 3.17 3.21; Ni 0.20 -1.52 -5.10; Ni -2.64 -0.24 4.68; Ni 2.73 -0.24 4.68; Si -1.30 4.85 2.22; Si 1.43 4.83 2.33; Si -1.18 -4.92 -2.29; Ni 0.28 5.34 -1.78; Si -3.82 -2.38 -3.41; Si -3.86 0.16 -4.17; Si 1.55 -4.96 -2.49; Si -4.01 1.47 3.91; Si -1.14 2.73 -4.97; Si 4.10 1.47 3.88; Si 1.55 2.73 -4.97; Si 4.24 0.15 -4.17; Si -1.31 -1.91 5.51; Si 1.40 -1.91 5.51; Ni 0.03 2.33 5.58; Si -1.36 -6.02 1.29; Ni -2.46 -4.10 -4.17; Si -1.27 4.07 4.77; Ni -2.50 1.03 -5.82; Si 1.37 4.05 4.81; Ni -2.46 4.42 -4.16; Si -1.33 0.65 6.39; Si 1.40 0.65 6.39; Ni 2.88 1.02 -5.82; Si -1.28 -4.45 4.77; Si 1.38 -4.47 4.81; Si -1.15 -3.22 -5.89; Si 1.58 -3.22 -5.88; Si -1.15 -0.66 -6.77; Ni 0.05 5.77 3.84; Si 1.56 -0.66 -6.77; Si -3.98 -1.91 5.51; Si -1.13 6.15 -3.37; Si 4.08 -1.90 5.51; Ni 0.04 -1.05 7.18; Ni 0.17 -6.66 -3.32; Si -3.98 0.65 6.39; Ni 0.22 3.60 -6.65; Si 4.05 0.65 6.39; Si -1.14 -5.78 -4.99; Si -1.12 1.90 -7.46; Si 1.55 -5.78 -4.98; Si -3.83 -0.66 -6.77; Ni -2.64 -3.59 6.45; Ni 2.75 -3.59 6.45; Si 1.53 1.88 -7.51; Ni 0.06 -7.70 2.14; Si -1.15 5.30 -5.88; Si 4.23 -0.66 -6.77; Si -1.29 3.21 7.28; Si 1.58 5.30 -5.88; Si 1.39 3.21 7.28; Ni 0.22 -4.92 -6.66; Ni -2.49 -2.33 -7.59; Ni 0.03 -6.17 5.62; Ni 0.21 0.18 -8.44; Ni 2.90 -2.33 -7.59; Si 0.00 -8.47 0.10; Si -1.28 -2.72 8.10; Si -3.86 1.88 -7.51; Si 1.39 -2.71 8.10; Ni 0.20 7.01 -5.09; Ni -2.68 1.54 8.11; Ni 2.70 1.54 8.11; Si -1.32 -0.18 8.87; Si 1.37 -0.19 8.90; Si -1.30 -5.29 7.30; Si 1.39 -5.30 7.30; Si -1.13 -4.03 -8.38; Si 1.54 -4.04 -8.40; Si -1.12 4.48 -8.37; Si 1.53 4.48 -8.40; Si -1.17 -1.55 -9.46; Si 1.59 -1.54 -9.46; Si 4.07 -0.18 8.87; Si -4.02 -0.19 8.90; Ni -2.48 2.77 -9.07; Ni 0.08 4.09 8.95; Ni -5.18 0.18 -8.44; Ni 2.90 2.77 -9.07; Ni 0.08 -4.42 8.96; Si -1.12 -6.62 -7.46; Si -1.28 5.80 8.10; Si 1.39 5.81 8.10; Si -1.18 1.12 -9.95; Si -1.30 2.40 9.78; Si 1.56 1.11 -10.06; Ni -2.65 -1.84 9.74; Ni 2.74 -1.84 9.74; Si -3.80 -1.54 -9.45; Ni 0.04 7.47 7.18; Si 1.43 2.36 9.99; Si 4.22 -1.55 -9.46; Ni -0.03 0.62 10.50; Ni 0.19 -3.38 -10.14; Si -3.83 1.11 -10.06; Si 4.21 1.12 -9.95; Si -1.27 -3.52 10.64; Si 1.51 -3.62 10.63; Ni 0.19 5.14 -10.14; Ni -2.43 -0.37 -11.11; Ni 2.95 -0.37 -11.11; Si -1.31 3.59 -10.93; Si -1.30 -6.12 9.78; Si -1.35 -1.02 11.50; Si 1.61 3.46 -10.99; Si 1.53 -0.76 11.58; Si 1.51 4.90 10.63; Si 1.43 -6.15 9.99; Si -1.27 5.00 10.64; Si -1.31 -4.92 -10.93; Si 1.61 -5.06 -10.99; Si 4.03 -1.02 11.50; Si -3.86 -0.76 11.58; Ni -2.44 3.33 11.59; Si -1.13 1.48 12.27; Ni 2.95 3.33 11.59; Ni 1.36 1.51 -12.27; Si 0.25 -2.60 -12.19; Ni -4.02 1.51 -12.27; Si 4.26 1.48 12.27; Ni -0.03 -7.89 10.50; Si 0.25 5.92 -12.19"}, "run_times": ["relaxations with the learned potential PET-MAD, which propose the guest's sites, 2 runs (96 to 168 atoms): 55 to 438 s each on 16 vCPUs (Intel Xeon).", "r²SCAN relaxation, 12 runs (96 to 168 atoms): 52 to 887 s each on 8 vCPUs (AMD EPYC, Intel Xeon).", "r²SCAN single point, with a search for lower electronic states, in the DFT code, 2 runs (96 atoms): 378 to 416 s each on 8 vCPUs (AMD EPYC).", "PBEsol stresses of the perfect crystal, for its lattice, in the DFT code (3 atoms): 6 s on 16 vCPUs (AMD EPYC).", "PBEsol single point, with a search for lower electronic states, in the DFT code, 2 runs (96 atoms): 137 to 155 s each on 8 vCPUs (AMD EPYC).", "RPBE stresses of the perfect crystal, for its lattice, in the DFT code (3 atoms): 6 s on 16 vCPUs (AMD EPYC).", "RPBE single point, with a search for lower electronic states, in the DFT code, 2 runs (96 atoms): 125 to 210 s each on 8 vCPUs (AMD EPYC).", "r²SCAN single point, with a search for lower electronic states, in the DFT code (168 atoms): 38 s on one H100.", "r²SCAN single point, with a search for lower electronic states, in the DFT code, 7 runs (168 atoms): 564 to 2,676 s each on 16 vCPUs (AMD EPYC, Intel Xeon).", "PBEsol single point, with a search for lower electronic states, in the DFT code (168 atoms): 21 s on one H100.", "PBEsol single point, with a search for lower electronic states, in the DFT code (168 atoms): 21 s on one H200.", "RPBE single point, with a search for lower electronic states, in the DFT code (168 atoms): 24 s on one H100.", "RPBE single point, with a search for lower electronic states, in the DFT code (168 atoms): 23 s on one H200."]}